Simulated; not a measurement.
{"material": "amorphous SiO₂/largely crystalline HfO₂ with an oxide layer of 50% Ge and 50% Zr", "family": "dipole layers between amorphous silica and largely crystalline hafnia", "design": {"dopant": "Ge", "codopant": "Zr", "share": 50}, "added_cations_1e14_per_cm2": {"Ge": 3.63, "Zr": 3.63}, "method": "Learned potentials made this structure. NEP89 quenched the two films, and PET-MAD relaxed them, and then, with every mass set to 25 u, melted the middle of the stack at 5000 K, held it at 3200 K for 4.5 ps, cooled it to 1400 K in 9 ps and then to 100 K, and relaxed it. r²SCAN at 500 eV (PAW, Γ point, dipole correction) then relaxed it for up to 12 steps, towards 0.12 eV/Å. Atoms tagged 0 stayed where the potentials put them, and those tagged 2 moved as one body. The undoped stacks' and crystalline oxides' values were calculated beforehand in the DFT code, with the same PAW files. A threshold shift is the vacuum step of a blank, which is the same stack with a layer of HfO₂, less this stack's.", "check_against_measurements": "This method missed its check: for six elements, differences between mean shifts were 0.32 V off, where 0.25 was allowed and predicting no change gives 0.44. That supports a large change's direction, and not its size. The other quantities are unchecked. No measured shift was compared for Ge. No measured shift was compared for Zr.", "limits": "There is no silicon channel, gate metal or fixed charge, and the layer was put at the interface by hand. The potentials have no explicit long-range electrostatics. PET-MAD's energies favour large dipoles more than r²SCAN's do, so it probably exaggerates differences between layers. The slab's free faces can set its gap. The melt's height is fixed by an assumed volume for each oxide, which the added thickness mostly repeats.", "note": "This is one small glass. Its step scatters from glass to glass by 0.6 to 1.2 V, depending on the layer, so only the mean of many is a prediction. A state's shares are as the DFT code divides it among the atoms, and another division would give other shares.", "zero_of_the_shifts": "The blank only adds HfO₂ to HfO₂, which should shift nothing, yet its vacuum step lies 0.26 ± 0.05 V from that of the stack with no layer, for an unknown cause. So the zero of these shifts is unsure by about that much, and those from the blank were mostly more negative than the measured ones. This layer's mean shift is negative from the blank and positive from the stack with no layer, so the calculation doesn't show which way it moves a threshold.", "threshold_shift_of_all_cells_V": {"mean": -0.046, "standard_error": 0.062, "cells": 127, "mean_from_the_stack_with_no_layer": 0.218}, "r2SCAN": {"vacuum_step_hafnia_less_silica_eV": -1.493, "slab_gap_eV": 3.723, "highest_filled_state_shares": {"O": 0.94, "Si": 0.0, "Hf": 0.05, "Zr": 0.01, "Ge": 0.0}, "lowest_empty_state_shares": {"O": 0.49, "Si": 0.01, "Hf": 0.28, "Zr": 0.05, "Ge": 0.16}, "threshold_shift_V": 0.203, "largest_force_left_eV_per_angstrom": 0.091, "dopants": {"Ge": {"effective_coordination_number": 3.9, "oxygen_bond_angstrom": 1.758, "share_of_its_oxygens_on_Si": 0.4, "share_of_its_oxygens_on_Hf": 0.4}, "Zr": {"effective_coordination_number": 4.78, "oxygen_bond_angstrom": 2.068, "share_of_its_oxygens_on_Si": 0.25, "share_of_its_oxygens_on_Hf": 0.55}}, "Si_O_Si_bridges": 40, "oxygens_on_one_Si": 16, "O_O_bonds": 0}, "structure_from_the_learned_potentials": {"cell_angstrom": [10.5, 10.5, 29.0], "elements": "O O O Si O Si Si Si Si O O O Si O O Si O O Si O Si O O Si O Si O Si O Si O O O O O Si O O Si O Si O O O O O O Si O O O O O O O Si O Si Si Si Si O Si O O O O O Si O O O O Hf O Hf Hf O O O O O O O O O Hf Hf O O O Hf O Hf O O O O Hf O Hf O O O Hf O Hf Hf O O O O Hf Hf Hf O Hf Hf O Hf O O O Hf Hf Hf O O O Hf O Hf O O O O O O O O Hf O O O O O O O O Zr O O O Ge Zr O O Ge O Ge O O O O Ge O Zr Zr", "tags": "101001111001011111000011000010001111110101010010000100011110101101010100221221221222211121211122222122112111212212211112111122121221112121111222111111111111111111111111", "positions_angstrom": [[3.118, 5.01, 10.07], [8.64, 5.703, 7.471], [1.983, 9.753, 9.092], [5.654, 4.928, 6.661], [6.681, 10.021, 8.771], [6.004, 0.953, 9.046], [0.55, 4.325, 11.729], [0.856, 7.615, 14.625], [1.732, 4.854, 9.186], [6.353, 4.644, 8.108], [8.553, 8.902, 7.353], [1.15, 2.896, 12.238], [1.719, 0.686, 8.452], [8.296, 10.464, 12.391], [5.998, 6.349, 10.62], [9.149, 0.597, 11.185], [4.833, 0.558, 10.124], [8.821, 2.208, 11.251], [2.967, 1.622, 5.883], [2.766, 3.223, 5.572], [8.082, 9.222, 8.85], [2.188, 3.916, 7.941], [7.995, 7.829, 9.715], [1.438, 1.486, 11.352], [8.873, 7.211, 5.324], [7.969, 4.474, 8.318], [9.904, 9.843, 5.312], [2.728, 4.519, 6.526], [9.606, 4.606, 12.405], [0.227, 0.651, 5.853], [0.451, 7.987, 6.694], [4.494, 1.259, 5.39], [6.353, 3.768, 11.587], [8.981, 10.275, 9.778], [8.255, 4.346, 9.876], [2.663, 8.328, 9.339], [1.605, 1.679, 9.749], [6.317, 9.016, 11.161], [8.563, 2.838, 5.93], [2.729, 1.144, 12.223], [8.208, 5.837, 5.9], [6.911, 2.047, 9.739], [2.876, 1.287, 7.477], [8.042, 1.939, 14.268], [8.455, 3.114, 7.544], [5.592, 3.574, 5.796], [1.45, 5.468, 12.409], [9.53, 8.482, 6.14], [0.432, 0.506, 7.469], [6.58, 5.996, 5.853], [1.726, 0.815, 5.191], [1.798, 7.535, 10.476], [4.114, 5.325, 6.787], [0.811, 6.047, 8.48], [7.326, 1.817, 5.515], [6.981, 7.564, 10.977], [4.388, 9.775, 12.505], [4.864, 9.652, 10.968], [4.881, 10.133, 14.008], [1.43, 6.865, 7.228], [7.987, 0.354, 13.941], [1.761, 5.754, 6.077], [7.559, 3.129, 10.743], [0.579, 4.241, 10.142], [8.563, 4.352, 5.245], [4.154, 3.908, 13.199], [5.712, 1.647, 7.629], [4.082, 8.574, 10.043], [5.797, 2.002, 6.058], [0.216, 0.479, 11.591], [2.737, 7.598, 7.858], [9.898, 2.016, 5.549], [8.207, 3.037, 21.996], [9.681, 10.036, 23.38], [4.069, 8.067, 19.715], [9.683, 3.036, 23.38], [1.844, 8.286, 22.277], [9.06, 9.682, 18.762], [0.477, 4.784, 23.748], [2.957, 6.536, 21.992], [1.194, 3.402, 17.765], [5.678, 6.538, 21.799], [8.536, 1.287, 23.809], [3.284, 4.786, 23.807], [8.205, 6.539, 21.996], [8.996, 1.475, 16.795], [5.545, 3.028, 19.693], [0.095, 0.2, 16.019], [0.476, 8.287, 23.751], [9.741, 4.565, 19.634], [5.677, 10.036, 21.799], [5.129, 10.104, 19.555], [1.65, 1.279, 20.174], [0.433, 6.328, 19.64], [0.43, 3.035, 21.792], [5.725, 1.286, 23.756], [2.959, 3.036, 21.992], [8.536, 8.288, 23.809], [4.431, 3.035, 23.382], [1.494, 6.414, 17.95], [7.094, 1.287, 22.284], [3.283, 1.287, 23.806], [1.3, 8.327, 19.932], [4.419, 1.452, 19.589], [7.096, 4.787, 22.282], [6.853, 4.781, 20.216], [8.115, 5.027, 18.591], [8.057, 1.049, 18.565], [0.428, 10.035, 21.793], [6.592, 6.436, 18.204], [0.428, 6.537, 21.794], [8.537, 4.789, 23.808], [2.733, 2.172, 13.928], [7.092, 8.288, 22.286], [1.846, 4.784, 22.277], [9.725, 1.566, 19.544], [5.248, 6.401, 19.72], [0.355, 10.286, 19.645], [8.763, 4.592, 16.814], [4.428, 10.036, 23.383], [6.891, 1.271, 20.199], [8.005, 4.948, 14.44], [6.596, 10.088, 18.106], [7.616, 6.892, 14.378], [1.845, 1.286, 22.276], [9.681, 6.537, 23.38], [4.424, 4.657, 19.351], [5.725, 4.785, 23.753], [9.78, 6.842, 14.423], [4.428, 6.535, 23.383], [5.68, 3.035, 21.798], [7.624, 8.27, 18.311], [6.484, 10.246, 14.178], [4.176, 1.005, 14.494], [3.283, 8.286, 23.805], [1.677, 4.803, 20.217], [0.476, 1.287, 23.748], [6.74, 8.281, 20.076], [1.297, 1.326, 14.978], [7.09, 2.969, 18.154], [0.717, 3.055, 19.628], [2.956, 10.036, 21.993], [8.205, 10.037, 21.996], [5.724, 8.286, 23.758], [1.107, 10.1, 17.817], [9.125, 6.905, 18.747], [0.743, 8.82, 15.646], [3.229, 3.961, 15.567], [4.398, 8.867, 14.938], [4.717, 5.046, 11.344], [4.041, 7.135, 17.139], [0.324, 4.11, 15.062], [6.882, 7.912, 16.054], [4.745, 4.442, 14.772], [1.658, 4.851, 16.499], [5.921, 3.537, 15.624], [7.549, 7.26, 12.506], [2.249, 7.009, 12.085], [1.386, 8.085, 13.163], [5.098, 7.596, 15.88], [5.47, 6.152, 14.787], [3.906, 6.625, 12.355], [9.046, 10.052, 14.873], [3.858, 9.889, 18.017], [9.756, 5.007, 14.095], [1.747, 6.437, 15.203], [2.661, 8.427, 18.148], [7.822, 3.08, 15.922]]}, "structure_after_r2SCAN": {"cell_angstrom": [10.5, 10.5, 29.0], "elements": "O O O Si O Si Si Si Si O O O Si O O Si O O Si O Si O O Si O Si O Si O Si O O O O O Si O O Si O Si O O O O O O Si O O O O O O O Si O Si Si Si Si O Si O O O O O Si O O O O Hf O Hf Hf O O O O O O O O O Hf Hf O O O Hf O Hf O O O O Hf O Hf O O O Hf O Hf Hf O O O O Hf Hf Hf O Hf Hf O Hf O O O Hf Hf Hf O O O Hf O Hf O O O O O O O O Hf O O O O O O O O Zr O O O Ge Zr O O Ge O Ge O O O O Ge O Zr Zr", "tags": "101001111001011111000011000010001111110101010010000100011110101101010100221221221222211121211122222122112111212212211112111122121221112121111222111111111111111111111111", "positions_angstrom": [[3.07, 5.008, 10.075], [8.64, 5.703, 7.471], [1.997, 9.762, 9.102], [5.654, 4.928, 6.661], [6.681, 10.021, 8.771], [5.977, 0.942, 9.043], [0.487, 4.29, 11.689], [0.784, 7.49, 14.59], [1.704, 4.838, 9.178], [6.353, 4.644, 8.108], [8.553, 8.902, 7.353], [1.079, 2.865, 12.213], [1.719, 0.686, 8.452], [8.264, 10.349, 12.305], [5.956, 6.338, 10.584], [9.129, 0.56, 11.154], [4.789, 0.52, 10.094], [8.782, 2.162, 11.243], [2.967, 1.622, 5.883], [2.766, 3.223, 5.572], [8.082, 9.222, 8.85], [2.188, 3.916, 7.941], [7.983, 7.836, 9.724], [1.391, 1.467, 11.331], [8.873, 7.211, 5.324], [7.969, 4.474, 8.318], [9.904, 9.843, 5.312], [2.728, 4.519, 6.526], [9.526, 4.553, 12.339], [0.227, 0.651, 5.853], [0.451, 7.987, 6.694], [4.494, 1.259, 5.39], [6.36, 3.786, 11.633], [8.999, 10.278, 9.729], [8.237, 4.315, 9.876], [2.658, 8.323, 9.325], [1.563, 1.684, 9.734], [6.275, 8.993, 11.166], [8.563, 2.838, 5.93], [2.686, 1.117, 12.186], [8.208, 5.837, 5.9], [6.825, 2.051, 9.784], [2.876, 1.287, 7.477], [7.96, 1.748, 14.177], [8.455, 3.114, 7.544], [5.592, 3.574, 5.796], [1.363, 5.453, 12.354], [9.53, 8.482, 6.14], [0.432, 0.506, 7.469], [6.58, 5.996, 5.853], [1.726, 0.815, 5.191], [1.791, 7.563, 10.475], [4.114, 5.325, 6.787], [0.811, 6.047, 8.48], [7.326, 1.817, 5.515], [6.942, 7.545, 10.955], [4.248, 9.675, 12.425], [4.821, 9.604, 10.919], [4.753, 9.993, 13.933], [1.43, 6.865, 7.228], [7.88, 0.167, 13.847], [1.761, 5.754, 6.077], [7.532, 3.117, 10.761], [0.538, 4.208, 10.103], [8.563, 4.352, 5.245], [4.038, 3.813, 13.109], [5.712, 1.647, 7.629], [4.111, 8.523, 9.954], [5.797, 2.002, 6.058], [0.189, 0.44, 11.577], [2.737, 7.598, 7.858], [9.898, 2.016, 5.549], [7.818, 2.874, 21.857], [9.292, 9.873, 23.241], [3.701, 7.903, 19.557], [9.293, 2.873, 23.242], [1.454, 8.123, 22.138], [8.721, 9.518, 18.68], [0.087, 4.621, 23.609], [2.567, 6.373, 21.854], [0.91, 3.242, 17.641], [5.288, 6.375, 21.66], [8.146, 1.124, 23.67], [2.895, 4.623, 23.668], [7.816, 6.376, 21.858], [8.763, 1.276, 16.695], [5.205, 2.865, 19.535], [-0.081, 0.058, 15.924], [0.087, 8.124, 23.612], [9.398, 4.414, 19.514], [5.287, 9.873, 21.66], [4.78, 9.942, 19.406], [1.288, 1.128, 20.047], [0.098, 6.178, 19.502], [0.041, 2.872, 21.654], [5.335, 1.123, 23.617], [2.569, 2.873, 21.853], [8.147, 8.125, 23.67], [4.041, 2.872, 23.244], [1.205, 6.251, 17.834], [6.704, 1.124, 22.145], [2.894, 1.124, 23.667], [0.944, 8.172, 19.783], [4.076, 1.293, 19.452], [6.706, 4.624, 22.144], [6.49, 4.617, 20.077], [7.782, 4.863, 18.468], [7.721, 0.885, 18.433], [0.038, 9.872, 21.655], [6.267, 6.275, 18.073], [0.039, 6.374, 21.655], [8.148, 4.626, 23.669], [2.639, 2.049, 13.935], [6.702, 8.125, 22.147], [1.456, 4.622, 22.138], [9.37, 1.412, 19.423], [4.901, 6.245, 19.567], [-0.005, 10.132, 19.539], [8.549, 4.421, 16.74], [4.038, 9.873, 23.245], [6.539, 1.118, 20.056], [7.889, 4.911, 14.37], [6.264, 9.919, 17.983], [7.544, 6.864, 14.344], [1.455, 1.124, 22.138], [9.292, 6.374, 23.241], [4.092, 4.497, 19.164], [5.336, 4.623, 23.614], [9.698, 6.768, 14.38], [4.039, 6.372, 23.244], [5.29, 2.872, 21.66], [7.309, 8.113, 18.204], [6.369, 10.068, 14.052], [4.072, 0.858, 14.469], [2.894, 8.123, 23.666], [1.324, 4.641, 20.082], [0.086, 1.124, 23.609], [6.367, 8.109, 19.948], [1.145, 1.179, 14.905], [6.807, 2.808, 18.017], [0.362, 2.898, 19.49], [2.566, 9.874, 21.854], [7.815, 9.874, 21.857], [5.334, 8.123, 23.619], [0.791, 10.012, 17.734], [8.803, 6.74, 18.608], [0.709, 8.668, 15.661], [3.103, 3.792, 15.493], [4.26, 8.719, 14.834], [4.684, 5.016, 11.315], [3.772, 6.991, 16.998], [0.145, 3.998, 15.017], [6.684, 7.796, 16.01], [4.614, 4.317, 14.682], [1.507, 4.694, 16.435], [5.789, 3.362, 15.475], [7.506, 7.215, 12.479], [2.205, 6.97, 12.065], [1.344, 8.028, 13.166], [4.9, 7.433, 15.791], [5.352, 6.009, 14.733], [3.858, 6.566, 12.344], [8.892, 9.794, 14.788], [3.532, 9.734, 17.85], [9.632, 4.938, 14.027], [1.645, 6.266, 15.117], [2.317, 8.285, 17.969], [7.677, 2.913, 15.81]]}, "run_times": ["melt and quench of 2 cells with the learned potential PET-MAD, 64 runs (168 atoms): 2,109 to 6,136 s each on 4 vCPUs (AMD EPYC, Intel Xeon).", "r²SCAN relaxation, 128 runs (168 atoms): 109 to 1,569 s each on 16 vCPUs (AMD EPYC, Intel Xeon).", "HSE06 single point, 4 runs (168 atoms): 424 to 1,477 s each on 16 vCPUs (AMD EPYC, Intel Xeon)."]}